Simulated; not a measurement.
{"material": "Y₃Si₅ on AlAs(001)", "family": "semiconductors under one contact", "design": {"semiconductor": "AlAs", "face": "(001)", "contact": "Y3Si5"}, "name": "Y₃Si₅ on AlAs(001)", "semiconductor": "AlAs", "semiconductor_face": "(001)", "contact": "Y3Si5", "contact_structure": "AlB₂ type with ordered vacancies", "contact_space_group": "P-62m", "spin": "none, so any magnetic order is left out", "terminating_element": null, "segregated_element": null, "method": "Periodic cells of alternating semiconductor and contact, each with two interfaces and its own orientation of the contact, which takes the strain. The learned potential PET-MAD chose each cell's endings and arrangement. Our DFT code then relaxed all but the semiconductor's middle in r²SCAN (PAW, 480 eV). A barrier joins r²SCAN's Fermi level to the bulk's HSE06 band edges through the electrostatic potential in that middle, with spin–orbit coupling in the valence edge. It and the interface energy are means of the cell's two interfaces. The interface energy is against the bulk semiconductor and the strained contact, whose strain energy is the learned potential's, at the chemical potentials given, which are in the middle of any range that is left free, and against the pure element for any added atoms. That with no reservoir has each cell at the potentials that favour it least, of those that the two crystals allow. A relaxation has settled once its forces are under 0.12 eV/Å and the next step promises under 0.03 eV, or once they are under 0.35 eV/Å and two steps have gained under 0.03 eV.", "check_against_measurements": {"summary": "The calculated electron barriers were compared with 84 published values, for cleanly laid metals and a few silicides on 16 semiconductors, and their difference between two semiconductors under one contact was 0.42 eV off (root mean square), or 0.38 eV without two partly finished cases. Diamond, SiC, GaN and ZnO were then set aside, as their barriers had been 0.6 to 1.2 eV off in separate checks of changing the contact, and on the other eleven it was 0.30 eV off, against 0.58 eV for predicting none, with barriers that were 0.16 eV too low on average, and nearly 0.4 eV on ZnS, ZnTe and CdTe. The difference between two contacts on one III–V crystal was worse than predicting none, and so was that between two nitrides or other such compounds on Si or Ge. On Ge, counting a later comparison, six of the seven contacts that were calculated under 0.35 eV measure 0.49 to 0.60. The ordered alloys, InAs, GaSb, AlSb, AlP, BP, BAs, BeTe, CdSe, the polar faces of CdS, compound contacts on any of these but Si and Ge, hole barriers, interface energies and the effect of changing the face are unchecked.", "properties": {"electron barrier": {"bar": "missed, with an error in a change of 0.42 eV, against a bar of 0.40 and 1.50 for predicting no change, once two partly finished cases are counted", "least_change_taken_as_resolved": "0.45 eV"}}, "failed": {"a barrier's change between two contacts on one III–V crystal": "an error in a change of 0.22 eV, against a bar of 0.40 and 0.17 for predicting no change", "a barrier's change between two nitrides or other such compounds on Si or Ge": "an error in a change of 0.36 eV, against a bar of 0.40 and 0.26 for predicting no change"}}, "notes": ["arsenic's chemical potential is against its layers as r²SCAN relaxed them, which lie much further apart than in grey arsenic", "every interface is clean and at 0 K; the search lets the outer 3 to 4 Å of each crystal mix, which for a reactive metal can take up most or all of the contact, as that may be only 11 Å thick", "the search is short and can miss the lowest arrangement, and the barriers have no image lowering or band bending", "the k-mesh is shifted to leave out the zone's centre, so states at a band's very edge aren't sampled; a negative barrier means that the Fermi level lies in the band, and its size is rough", "VASP supplied the band edges' small steps from the k-mesh to the true extrema, and the spin–orbit shift"], "caution": "Some of these results are doubtful; see the notes after them.", "electron_barrier_eV": 0.33, "hole_barrier_eV": 1.66, "hse06_band_gap_eV": 1.99, "interface_energy_J_per_m2": 0.03, "interface_energy_with_no_reservoir_J_per_m2": 0.88, "values_are": "means over the cells", "cells_without_a_result": 0, "barrier_standard_error_eV": 0.1, "barrier_standard_error_is": "from the difference between a cell's two interfaces", "chemical_potentials_against_the_elements_eV": {"Al": -0.63, "As": -0.63, "Y": -0.96, "Si": -0.58}, "cells": [{"contact_face": "(11-20)", "contact_strains_percent": [4.7, -3.6], "area_angstrom2": 96.7, "formula": "Al49As54Si40Y31", "electron_barrier_eV": 0.43, "hole_barrier_eV": 1.56, "interface_energy_J_per_m2": -0.06, "rough_electron_barriers_at_the_semiconductors_upper_and_lower_faces_from_the_field_in_its_middle_eV": [0.55, 0.31], "k_mesh": [4, 2, 1], "largest_force_eV_per_angstrom": 0.095, "relaxation_settled": true, "thickest_mixed_layer_angstrom": 1.9, "contact_atoms": 71, "contact_atoms_over_3.6_angstrom_from_the_semiconductors": 53, "structure_from_the_learned_potential": {"lattice_angstrom": [[0.0, 8.028, 0.0], [-12.041, 0.0, 0.0], [3.835, 2.004, 39.855]], "species": ["Si", "Si", "Si", "Si", "Si", "Si", "Si", "Si", "Si", "Si", "Y", "Y", "Y", "Y", "Y", "Y", "As", "As", "As", "As", "As", "As", "Al", "Al", "Al", "Al", "Al", "Al", "As", "As", "As", "As", "As", "As", "Al", "Al", "Al", "Al", "Al", "Al", "As", "As", "As", "As", "As", "As", "Al", "Al", "Al", "Al", "Al", "Al", "As", "As", "As", "As", "As", "As", "Al", "Al", "Al", "Al", "Al", "Al", "As", "As", "As", "As", "As", "As", "Al", "Al", "Al", "Al", "Al", "Al", "As", "As", "As", "As", "As", "As", "Al", "Al", "Al", "Al", "Al", "Al", "As", "As", "As", "As", "As", "As", "Al", "Al", "Al", "Al", "Al", "Al", "As", "As", "As", "As", "As", "As", "Al", "Al", "Al", "Al", "Al", "Al", "Al", "Y", "As", "As", "As", "As", "As", "As", "Y", "Y", "Y", "Y", "Y", "Y", "Si", "Si", "Si", "Si", "Si", "Si", "Si", "Si", "Si", "Si", "Y", "Y", "Y", "Y", "Y", "Y", "Si", "Si", "Si", "Si", "Si", "Si", "Si", "Si", "Si", "Si", "Y", "Y", "Y", "Y", "Y", "Y", "Si", "Si", "Si", "Si", "Si", "Si", "Si", "Si", "Si", "Si", "Y", "Y", "Y", "Y", "Y", "Y"], "cartesian_positions_angstrom": [[-2.024, 6.029, -15.41], [-2.022, 2.015, -15.431], [-6.22, 6.029, -14.886], [-6.208, 2.015, -14.895], [-9.88, 2.013, -14.896], [-9.871, 6.027, -14.89], [-3.989, 6.026, -14.002], [-3.983, 2.012, -14.009], [-0.054, 6.027, -13.998], [-0.059, 2.013, -14.004], [-2.02, 8.038, -12.95], [-2.021, 4.02, -12.95], [-5.959, 8.037, -12.754], [-5.959, 4.02, -12.754], [-10.109, 4.021, -12.756], [-10.109, 8.037, -12.755], [-8.032, 6.027, -11.651], [-8.031, 2.014, -11.65], [-4.018, 2.016, -11.402], [0.002, 2.015, -11.402], [-4.018, 6.03, -11.403], [0.002, 6.029, -11.403], [-6.141, 2.006, -9.962], [-6.143, 6.02, -9.964], [-9.913, 6.021, -9.961], [-9.914, 2.007, -9.96], [-2.007, 2.006, -9.905], [-2.006, 6.019, -9.905], [-6.042, 8.027, -8.558], [-6.042, 4.014, -8.558], [-10.015, 8.028, -8.556], [-10.015, 4.014, -8.556], [-2.008, 4.013, -8.522], [-2.008, 8.026, -8.522], [-4.031, 4.014, -7.102], [-12.027, 0.0, -7.101], [-12.027, 4.014, -7.101], [-4.031, -0.001, -7.102], [-8.028, 4.015, -7.086], [-8.028, 0.001, -7.086], [-8.028, 6.021, -5.691], [-8.028, 2.007, -5.691], [-4.021, 6.02, -5.702], [-4.021, 2.006, -5.702], [0.007, 6.02, -5.701], [0.007, 2.006, -5.702], [-6.021, 2.007, -4.257], [-6.021, 6.021, -4.257], [-2.007, 2.007, -4.257], [-2.007, 6.021, -4.257], [-10.034, 2.007, -4.257], [-10.034, 6.021, -4.257], [-6.021, 4.014, -2.838], [-6.021, 0.0, -2.838], [-2.007, 4.014, -2.838], [-2.007, 0.0, -2.838], [-10.034, 4.014, -2.838], [-10.034, 0.0, -2.838], [-4.014, 0.0, -1.419], [-4.014, 4.014, -1.419], [0.0, 0.0, -1.419], [0.0, 4.014, -1.419], [-8.028, 0.0, -1.419], [-8.028, 4.014, -1.419], [-4.014, 2.007, 0.0], [-4.014, 6.021, 0.0], [0.0, 2.007, 0.0], [0.0, 6.021, 0.0], [-8.028, 2.007, 0.0], [-8.028, 6.021, 0.0], [-2.007, 6.021, 1.419], [-2.007, 2.007, 1.419], [-10.034, 6.021, 1.419], [-10.034, 2.007, 1.419], [-6.021, 6.021, 1.419], [-6.021, 2.007, 1.419], [-2.007, 0.0, 2.838], [-2.007, 4.014, 2.838], [-10.034, 0.0, 2.838], [-10.034, 4.014, 2.838], [-6.021, 0.0, 2.838], [-6.021, 4.014, 2.838], [0.0, 4.014, 4.257], [0.0, 0.0, 4.257], [-8.028, 4.014, 4.257], [-8.028, 0.0, 4.257], [-4.014, 4.014, 4.257], [-4.014, 0.0, 4.257], [-0.012, 6.018, 5.701], [-0.022, 2.011, 5.709], [-8.03, 6.018, 5.707], [-8.042, 2.008, 5.685], [-3.968, 6.014, 5.675], [-4.004, 2.012, 5.683], [-6.024, 2.01, 7.057], [-5.976, 5.973, 7.05], [-10.043, 2.028, 7.09], [-10.052, 6.022, 7.103], [-2.026, 2.009, 7.147], [-2.0, 6.014, 7.155], [-5.93, 7.998, 8.469], [-2.017, 8.029, 8.558], [-2.04, 4.005, 8.568], [-10.07, -0.0, 8.572], [-6.021, 4.001, 8.564], [-10.059, 4.047, 8.612], [-7.946, 7.334, 9.826], [-7.972, 4.777, 9.994], [-3.984, 7.922, 10.034], [-4.017, 4.081, 10.041], [-0.124, 4.071, 10.088], [-0.111, 7.969, 10.088], [-6.527, 1.882, 10.31], [-9.469, 2.023, 10.543], [-4.266, 1.983, 11.368], [-0.098, 6.02, 11.493], [-4.262, 6.007, 11.481], [-0.075, 2.003, 11.502], [-8.14, 0.09, 12.282], [-8.251, 3.983, 12.411], [-10.207, 6.029, 13.543], [-2.198, 6.034, 13.536], [-6.3, 6.026, 13.528], [-2.21, 1.986, 13.607], [-6.279, 2.012, 13.613], [-10.275, 1.948, 13.816], [-4.239, 8.022, 14.569], [-4.213, 4.012, 14.582], [-0.231, 4.013, 14.619], [-0.172, 8.011, 14.723], [-8.412, 8.011, 14.944], [-10.162, 4.046, 15.786], [-6.27, 4.024, 15.815], [-6.237, 8.024, 15.87], [-2.207, 8.021, 15.86], [-2.226, 4.021, 15.9], [-4.224, 6.023, 16.921], [-4.226, 2.008, 16.925], [-0.246, 6.012, 16.98], [-0.254, 2.023, 16.983], [-8.165, 5.99, 17.022], [-8.163, 2.044, 17.017], [-10.215, 0.004, 17.788], [-10.253, 4.021, 18.132], [-2.412, -0.0, 18.236], [-2.513, 4.017, 18.276], [-5.992, 8.025, 18.254], [-5.974, 4.015, 18.223], [-8.227, 0.003, 19.2], [-8.164, 4.02, 19.243], [-0.183, 0.003, 19.194], [-0.288, 4.022, 19.229], [-10.237, 6.045, 20.313], [-10.236, 1.989, 20.306], [-6.283, 6.024, 20.382], [-6.284, 2.008, 20.379], [-2.138, 6.038, 20.39], [-2.137, 1.997, 20.388], [-4.217, 0.004, 21.149], [-4.206, 4.016, 21.144], [-8.392, 0.004, 21.582], [-8.439, 4.016, 21.603], [-0.037, 8.029, 21.581], [0.001, 4.015, 21.59], [-2.256, 0.006, 22.578], [-2.243, 4.019, 22.565], [-6.168, 0.005, 22.571], [-6.176, 4.018, 22.562], [-4.211, 6.021, 23.634], [-4.211, 2.017, 23.634], [-0.295, 6.027, 23.722], [-0.294, 2.007, 23.722], [-8.119, 6.028, 23.724], [-8.12, 2.007, 23.724]]}, "structure_relaxed_in_r2scan": {"lattice_angstrom": [[0.0, 8.028, 0.0], [-12.041, 0.0, 0.0], [3.826, 2.012, 39.923]], "species": ["Si", "Si", "Si", "Si", "Si", "Si", "Si", "Si", "Si", "Si", "Y", "Y", "Y", "Y", "Y", "Y", "As", "As", "As", "As", "As", "As", "Al", "Al", "Al", "Al", "Al", "Al", "As", "As", "As", "As", "As", "As", "Al", "Al", "Al", "Al", "Al", "Al", "As", "As", "As", "As", "As", "As", "Al", "Al", "Al", "Al", "Al", "Al", "As", "As", "As", "As", "As", "As", "Al", "Al", "Al", "Al", "Al", "Al", "As", "As", "As", "As", "As", "As", "Al", "Al", "Al", "Al", "Al", "Al", "As", "As", "As", "As", "As", "As", "Al", "Al", "Al", "Al", "Al", "Al", "As", "As", "As", "As", "As", "As", "Al", "Al", "Al", "Al", "Al", "Al", "As", "As", "As", "As", "As", "As", "Al", "Al", "Al", "Al", "Al", "Al", "Al", "Y", "As", "As", "As", "As", "As", "As", "Y", "Y", "Y", "Y", "Y", "Y", "Si", "Si", "Si", "Si", "Si", "Si", "Si", "Si", "Si", "Si", "Y", "Y", "Y", "Y", "Y", "Y", "Si", "Si", "Si", "Si", "Si", "Si", "Si", "Si", "Si", "Si", "Y", "Y", "Y", "Y", "Y", "Y", "Si", "Si", "Si", "Si", "Si", "Si", "Si", "Si", "Si", "Si", "Y", "Y", "Y", "Y", "Y", "Y"], "cartesian_positions_angstrom": [[-2.022, 6.024, -15.541], [-2.021, 2.01, -15.679], [-6.134, 6.023, -14.89], [-6.099, 2.01, -14.905], [-9.979, 2.01, -14.906], [-9.952, 6.024, -14.907], [-3.902, 6.023, -14.041], [-3.859, 2.009, -14.084], [-0.142, 6.023, -14.042], [-0.182, 2.009, -14.082], [-2.02, 8.036, -13.086], [-2.02, 4.01, -13.086], [-5.905, 8.042, -12.753], [-5.905, 4.003, -12.753], [-10.164, 4.01, -12.757], [-10.163, 8.036, -12.756], [-8.033, 6.022, -11.629], [-8.031, 2.008, -11.615], [-4.095, 2.008, -11.387], [0.08, 2.009, -11.394], [-4.089, 6.022, -11.409], [0.073, 6.023, -11.408], [-6.165, 2.007, -9.922], [-6.181, 6.021, -9.934], [-9.878, 6.021, -9.93], [-9.89, 2.007, -9.923], [-2.008, 2.007, -9.985], [-2.007, 6.021, -9.988], [-6.065, 8.024, -8.512], [-6.065, 4.018, -8.512], [-9.992, 8.025, -8.51], [-9.992, 4.017, -8.51], [-2.007, 4.016, -8.567], [-2.007, 8.026, -8.567], [-4.02, 4.016, -7.129], [-12.036, -0.002, -7.127], [-12.036, 4.016, -7.128], [-4.02, -0.002, -7.129], [-8.028, 4.016, -7.052], [-8.028, -0.002, -7.052], [-8.028, 6.021, -5.651], [-8.027, 2.007, -5.654], [-4.014, 6.02, -5.698], [-4.014, 2.007, -5.701], [-0.0, 6.021, -5.697], [-0.0, 2.007, -5.7], [-6.021, 2.007, -4.257], [-6.021, 6.021, -4.257], [-2.007, 2.007, -4.257], [-2.007, 6.021, -4.257], [-10.034, 2.007, -4.257], [-10.034, 6.021, -4.257], [-6.021, 4.014, -2.838], [-6.021, 0.0, -2.838], [-2.007, 4.014, -2.838], [-2.007, 0.0, -2.838], [-10.034, 4.014, -2.838], [-10.034, 0.0, -2.838], [-4.014, 0.0, -1.419], [-4.014, 4.014, -1.419], [0.0, 0.0, -1.419], [0.0, 4.014, -1.419], [-8.028, 0.0, -1.419], [-8.028, 4.014, -1.419], [-4.014, 2.007, 0.0], [-4.014, 6.021, 0.0], [0.0, 2.007, 0.0], [0.0, 6.021, 0.0], [-8.028, 2.007, 0.0], [-8.028, 6.021, 0.0], [-2.007, 6.021, 1.419], [-2.007, 2.007, 1.419], [-10.034, 6.021, 1.419], [-10.034, 2.007, 1.419], [-6.021, 6.021, 1.419], [-6.021, 2.007, 1.419], [-2.007, 0.0, 2.838], [-2.007, 4.014, 2.838], [-10.034, 0.0, 2.838], [-10.034, 4.014, 2.838], [-6.021, 0.0, 2.838], [-6.021, 4.014, 2.838], [0.0, 4.014, 4.257], [0.0, 0.0, 4.257], [-8.028, 4.014, 4.257], [-8.028, 0.0, 4.257], [-4.014, 4.014, 4.257], [-4.014, 0.0, 4.257], [-0.014, 6.015, 5.684], [-0.026, 2.01, 5.689], [-8.03, 6.02, 5.69], [-8.045, 2.008, 5.677], [-3.968, 6.019, 5.652], [-4.018, 2.011, 5.676], [-6.035, 2.021, 7.078], [-5.97, 5.989, 7.035], [-10.051, 2.021, 7.086], [-10.053, 6.005, 7.09], [-2.031, 2.014, 7.136], [-2.006, 6.012, 7.148], [-5.973, 7.999, 8.464], [-2.036, 8.032, 8.533], [-2.032, 4.007, 8.556], [-10.1, -0.018, 8.528], [-6.01, 4.032, 8.516], [-10.057, 4.032, 8.586], [-7.998, 7.261, 9.802], [-7.952, 4.7, 9.991], [-4.006, 7.926, 10.012], [-4.03, 4.081, 10.012], [-0.106, 4.072, 10.083], [-0.123, 7.976, 10.062], [-6.566, 1.819, 10.376], [-9.486, 1.98, 10.515], [-4.274, 1.987, 11.339], [-0.072, 6.038, 11.47], [-4.23, 6.008, 11.449], [-0.095, 2.001, 11.472], [-8.093, 0.08, 12.203], [-8.268, 3.997, 12.434], [-10.198, 6.022, 13.587], [-2.175, 6.04, 13.549], [-6.272, 6.037, 13.53], [-2.201, 1.99, 13.619], [-6.248, 2.009, 13.643], [-10.233, 1.983, 13.808], [-4.214, 8.026, 14.621], [-4.216, 4.022, 14.608], [-0.218, 4.021, 14.593], [-0.186, 8.021, 14.707], [-8.312, 8.031, 14.875], [-10.137, 4.043, 15.789], [-6.317, 4.031, 15.79], [-6.22, 8.023, 15.905], [-2.183, 8.028, 15.878], [-2.201, 4.022, 15.845], [-4.206, 6.007, 16.897], [-4.209, 2.033, 16.912], [-0.242, 6.001, 16.98], [-0.249, 2.042, 16.988], [-8.176, 6.02, 17.024], [-8.168, 2.024, 17.049], [-10.242, 0.008, 17.953], [-10.244, 4.022, 18.142], [-2.441, 0.004, 18.246], [-2.412, 4.022, 18.215], [-5.958, 8.032, 18.281], [-6.041, 4.026, 18.177], [-8.184, 0.006, 19.214], [-8.162, 4.023, 19.235], [-0.228, 0.005, 19.197], [-0.267, 4.023, 19.235], [-10.246, 6.044, 20.359], [-10.247, 1.997, 20.356], [-6.277, 6.017, 20.406], [-6.276, 2.026, 20.409], [-2.152, 6.027, 20.402], [-2.15, 2.014, 20.398], [-4.21, 0.008, 21.241], [-4.213, 4.022, 21.282], [-8.333, 0.006, 21.574], [-8.364, 4.022, 21.588], [-0.108, 8.035, 21.572], [-0.06, 4.02, 21.593], [-2.267, 0.007, 22.631], [-2.246, 4.021, 22.624], [-6.16, 0.006, 22.623], [-6.179, 4.02, 22.625], [-4.21, 6.02, 23.711], [-4.209, 2.021, 23.71], [-0.313, 6.038, 23.744], [-0.315, 2.004, 23.745], [-8.119, 6.038, 23.744], [-8.119, 2.005, 23.743]]}}, {"contact_face": "(11-20)", "contact_strains_percent": [4.7, -3.6], "area_angstrom2": 96.7, "formula": "Al48As54Si39Y30", "electron_barrier_eV": 0.35, "hole_barrier_eV": 1.65, "interface_energy_J_per_m2": -0.08, "rough_electron_barriers_at_the_semiconductors_upper_and_lower_faces_from_the_field_in_its_middle_eV": [0.61, 0.08], "k_mesh": [4, 2, 1], "largest_force_eV_per_angstrom": 0.069, "relaxation_settled": true, "thickest_mixed_layer_angstrom": 0.0, "contact_atoms": 69, "contact_atoms_over_3.6_angstrom_from_the_semiconductors": 51, "structure_from_the_learned_potential": {"lattice_angstrom": [[8.028, 0.0, 0.0], [0.0, 12.041, 0.0], [0.014, -4.236, 39.121]], "species": ["Si", "Si", "Si", "Si", "Si", "Si", "Si", "Si", "Si", "Y", "Y", "Y", "Y", "Y", "Y", "As", "As", "As", "As", "As", "As", "Al", "Al", "Al", "Al", "Al", "Al", "As", "As", "As", "As", "As", "As", "Al", "Al", "Al", "Al", "Al", "Al", "As", "As", "As", "As", "As", "As", "Al", "Al", "Al", "Al", "Al", "Al", "As", "As", "As", "As", "As", "As", "Al", "Al", "Al", "Al", "Al", "Al", "As", "As", "As", "As", "As", "As", "Al", "Al", "Al", "Al", "Al", "Al", "As", "As", "As", "As", "As", "As", "Al", "Al", "Al", "Al", "Al", "Al", "As", "As", "As", "As", "As", "As", "Al", "Al", "Al", "Al", "Al", "Al", "As", "As", "As", "As", "As", "As", "Al", "Al", "Al", "Al", "Al", "Al", "As", "As", "As", "As", "As", "As", "Y", "Y", "Y", "Y", "Y", "Y", "Si", "Si", "Si", "Si", "Si", "Si", "Si", "Si", "Si", "Si", "Y", "Y", "Y", "Y", "Y", "Y", "Si", "Si", "Si", "Si", "Si", "Si", "Si", "Si", "Si", "Si", "Y", "Y", "Y", "Y", "Y", "Y", "Si", "Si", "Si", "Si", "Si", "Si", "Si", "Si", "Si", "Si", "Y", "Y", "Y", "Y", "Y", "Y"], "cartesian_positions_angstrom": [[4.008, 0.071, -16.645], [8.026, 12.054, -15.005], [8.024, 8.007, -14.907], [4.01, 7.902, -14.848], [4.011, 3.966, -14.854], [8.023, 4.258, -14.819], [4.006, 1.483, -14.326], [8.018, 2.049, -13.889], [4.008, 10.184, -13.95], [6.044, 0.047, -12.774], [1.976, 0.048, -12.772], [1.98, 8.055, -12.744], [6.039, 8.055, -12.745], [5.984, 3.955, -12.706], [2.037, 3.955, -12.707], [4.011, 6.043, -11.593], [8.025, 6.002, -11.598], [8.025, 10.049, -11.584], [4.014, 2.009, -11.453], [4.014, 10.029, -11.428], [8.029, 2.005, -11.344], [6.024, 6.023, -10.005], [2.002, 6.023, -10.005], [1.909, 10.03, -9.947], [6.121, 10.032, -9.945], [5.959, 2.005, -9.866], [2.073, 2.007, -9.866], [6.026, 8.015, -8.564], [2.0, 8.015, -8.564], [6.018, 4.047, -8.537], [2.01, 4.047, -8.537], [2.005, 12.018, -8.52], [6.022, 12.018, -8.518], [4.013, 8.03, -7.121], [8.026, 8.021, -7.106], [8.027, 4.026, -7.098], [4.013, 4.032, -7.089], [4.013, 12.023, -7.078], [8.028, -0.0, -7.075], [4.013, 2.007, -5.705], [4.013, 6.036, -5.698], [4.013, 10.019, -5.693], [8.027, 2.016, -5.698], [8.027, 6.024, -5.696], [8.027, 10.026, -5.697], [6.021, 10.034, -4.257], [6.021, 2.007, -4.257], [6.021, 6.021, -4.257], [2.007, 10.034, -4.257], [2.007, 2.007, -4.257], [2.007, 6.021, -4.257], [6.021, 0.0, -2.838], [6.021, 4.014, -2.838], [6.021, 8.028, -2.838], [2.007, 12.041, -2.838], [2.007, 4.014, -2.838], [2.007, 8.028, -2.838], [0.0, 8.028, -1.419], [0.0, 0.0, -1.419], [0.0, 4.014, -1.419], [4.014, 8.028, -1.419], [4.014, 0.0, -1.419], [4.014, 4.014, -1.419], [0.0, 10.034, 0.0], [0.0, 2.007, 0.0], [0.0, 6.021, 0.0], [4.014, 10.034, 0.0], [4.014, 2.007, 0.0], [4.014, 6.021, 0.0], [2.007, 6.021, 1.419], [2.007, 10.034, 1.419], [2.007, 2.007, 1.419], [6.021, 6.021, 1.419], [6.021, 10.034, 1.419], [6.021, 2.007, 1.419], [2.007, 8.028, 2.838], [2.007, 0.0, 2.838], [2.007, 4.014, 2.838], [6.021, 8.028, 2.838], [6.021, 0.0, 2.838], [6.021, 4.014, 2.838], [4.014, 4.014, 4.257], [4.014, 8.028, 4.257], [4.014, 0.0, 4.257], [8.028, 4.014, 4.257], [8.028, 8.028, 4.257], [8.028, 0.0, 4.257], [4.014, 6.02, 5.686], [4.014, 10.025, 5.704], [4.014, 2.015, 5.698], [8.028, 6.02, 5.686], [8.028, 10.025, 5.704], [8.027, 2.014, 5.698], [6.021, 6.025, 7.083], [2.007, 6.024, 7.083], [2.007, 2.029, 7.1], [6.02, 2.029, 7.1], [2.008, 10.017, 7.11], [6.021, 10.017, 7.11], [2.011, 0.01, 8.514], [6.022, 0.01, 8.514], [2.01, 7.997, 8.562], [6.026, 7.997, 8.562], [6.02, 4.041, 8.551], [2.008, 4.04, 8.551], [0.003, -0.02, 9.893], [4.017, -0.026, 9.897], [0.005, 7.923, 9.974], [4.019, 7.919, 9.97], [4.014, 4.131, 9.958], [0.001, 4.132, 9.957], [8.029, 10.022, 11.386], [4.015, 10.013, 11.386], [4.01, 2.014, 11.405], [8.024, 2.018, 11.397], [0.001, 5.996, 11.677], [4.015, 5.994, 11.676], [2.015, 8.018, 12.821], [6.024, 8.018, 12.821], [2.008, 3.864, 12.813], [6.024, 3.864, 12.813], [2.013, -0.21, 12.969], [6.028, -0.21, 12.969], [0.012, 1.804, 13.977], [4.026, 1.791, 13.975], [0.011, 9.806, 14.116], [4.024, 9.833, 14.119], [0.008, 7.589, 14.996], [4.022, 7.621, 15.001], [4.018, 3.944, 15.011], [0.004, 3.963, 15.015], [4.02, -0.199, 15.317], [0.007, -0.208, 15.276], [2.008, 1.84, 16.196], [6.035, 1.839, 16.196], [2.018, 5.779, 16.284], [6.023, 5.779, 16.285], [2.014, 9.83, 16.301], [6.032, 9.83, 16.301], [4.022, 7.824, 17.382], [0.008, 7.822, 17.372], [4.021, 0.238, 17.686], [0.008, 0.164, 17.634], [4.023, 3.599, 17.428], [0.009, 3.619, 17.436], [4.023, 9.946, 18.492], [0.009, 9.935, 18.494], [4.022, 5.745, 18.496], [0.008, 5.759, 18.518], [2.029, 7.827, 19.656], [6.016, 7.827, 19.657], [2.005, 11.793, 19.712], [6.038, 11.794, 19.712], [2.019, 3.841, 19.65], [6.026, 3.841, 19.65], [4.022, 1.797, 20.53], [0.008, 1.814, 20.488], [4.023, 5.916, 20.848], [0.01, 5.96, 20.867], [4.023, 9.745, 20.848], [0.01, 9.691, 20.832], [4.023, 3.79, 21.913], [0.008, 3.771, 21.888], [4.021, -0.156, 21.926], [0.008, -0.137, 21.906], [2.01, 1.815, 22.98], [6.035, 1.815, 22.981], [1.985, 5.774, 23.052], [6.059, 5.775, 23.052], [1.932, 9.908, 23.016], [6.112, 9.906, 23.014]]}, "structure_relaxed_in_r2scan": {"lattice_angstrom": [[8.028, 0.0, 0.0], [0.0, 12.041, 0.0], [0.009, -4.331, 39.12]], "species": ["Si", "Si", "Si", "Si", "Si", "Si", "Si", "Si", "Si", "Y", "Y", "Y", "Y", "Y", "Y", "As", "As", "As", "As", "As", "As", "Al", "Al", "Al", "Al", "Al", "Al", "As", "As", "As", "As", "As", "As", "Al", "Al", "Al", "Al", "Al", "Al", "As", "As", "As", "As", "As", "As", "Al", "Al", "Al", "Al", "Al", "Al", "As", "As", "As", "As", "As", "As", "Al", "Al", "Al", "Al", "Al", "Al", "As", "As", "As", "As", "As", "As", "Al", "Al", "Al", "Al", "Al", "Al", "As", "As", "As", "As", "As", "As", "Al", "Al", "Al", "Al", "Al", "Al", "As", "As", "As", "As", "As", "As", "Al", "Al", "Al", "Al", "Al", "Al", "As", "As", "As", "As", "As", "As", "Al", "Al", "Al", "Al", "Al", "Al", "As", "As", "As", "As", "As", "As", "Y", "Y", "Y", "Y", "Y", "Y", "Si", "Si", "Si", "Si", "Si", "Si", "Si", "Si", "Si", "Si", "Y", "Y", "Y", "Y", "Y", "Y", "Si", "Si", "Si", "Si", "Si", "Si", "Si", "Si", "Si", "Si", "Y", "Y", "Y", "Y", "Y", "Y", "Si", "Si", "Si", "Si", "Si", "Si", "Si", "Si", "Si", "Si", "Y", "Y", "Y", "Y", "Y", "Y"], "cartesian_positions_angstrom": [[4.013, 0.009, -17.082], [8.027, 11.998, -14.969], [8.026, 8.077, -14.843], [4.013, 7.835, -14.785], [4.013, 4.035, -14.817], [8.027, 4.28, -14.762], [4.013, 0.275, -14.731], [8.027, 2.008, -13.868], [4.014, 10.073, -13.852], [6.085, 0.016, -12.759], [1.94, 0.016, -12.759], [1.991, 8.091, -12.712], [6.035, 8.091, -12.712], [6.005, 3.99, -12.706], [2.021, 3.991, -12.706], [4.013, 6.054, -11.51], [8.027, 6.033, -11.515], [8.027, 10.058, -11.508], [4.013, 1.998, -11.528], [4.013, 10.05, -11.38], [8.027, 2.043, -11.371], [6.019, 6.037, -9.973], [2.007, 6.037, -9.973], [1.906, 10.044, -9.922], [6.12, 10.044, -9.922], [5.906, 2.021, -9.929], [2.12, 2.021, -9.929], [6.026, 8.029, -8.529], [2.001, 8.029, -8.528], [6.014, 4.036, -8.534], [2.013, 4.036, -8.534], [2.007, 12.054, -8.52], [6.019, 12.054, -8.52], [4.013, 8.038, -7.111], [8.027, 8.026, -7.097], [8.027, 4.018, -7.117], [4.013, 4.032, -7.101], [4.013, 12.036, -7.094], [8.027, 0.021, -7.096], [4.014, 2.014, -5.689], [4.014, 6.034, -5.683], [4.014, 10.034, -5.68], [8.027, 2.022, -5.682], [8.028, 6.018, -5.684], [8.027, 10.042, -5.689], [6.021, 10.034, -4.257], [6.021, 2.007, -4.257], [6.021, 6.021, -4.257], [2.007, 10.034, -4.257], [2.007, 2.007, -4.257], [2.007, 6.021, -4.257], [6.021, 0.0, -2.838], [6.021, 4.014, -2.838], [6.021, 8.028, -2.838], [2.007, 12.041, -2.838], [2.007, 4.014, -2.838], [2.007, 8.028, -2.838], [0.0, 8.028, -1.419], [0.0, 0.0, -1.419], [0.0, 4.014, -1.419], [4.014, 8.028, -1.419], [4.014, 0.0, -1.419], [4.014, 4.014, -1.419], [0.0, 10.034, 0.0], [0.0, 2.007, 0.0], [0.0, 6.021, 0.0], [4.014, 10.034, 0.0], [4.014, 2.007, 0.0], [4.014, 6.021, 0.0], [2.007, 6.021, 1.419], [2.007, 10.034, 1.419], [2.007, 2.007, 1.419], [6.021, 6.021, 1.419], [6.021, 10.034, 1.419], [6.021, 2.007, 1.419], [2.007, 8.028, 2.838], [2.007, 0.0, 2.838], [2.007, 4.014, 2.838], [6.021, 8.028, 2.838], [6.021, 0.0, 2.838], [6.021, 4.014, 2.838], [4.014, 4.014, 4.257], [4.014, 8.028, 4.257], [4.014, 0.0, 4.257], [8.028, 4.014, 4.257], [8.028, 8.028, 4.257], [8.028, 0.0, 4.257], [4.015, 6.035, 5.641], [4.015, 10.035, 5.695], [4.015, 2.015, 5.678], [8.028, 6.034, 5.639], [8.029, 10.034, 5.695], [8.028, 2.014, 5.678], [6.023, 6.066, 7.044], [2.006, 6.066, 7.044], [2.008, 2.054, 7.109], [6.022, 2.054, 7.109], [2.008, 10.052, 7.137], [6.022, 10.052, 7.137], [2.01, 0.044, 8.527], [6.021, 0.044, 8.527], [2.006, 8.012, 8.534], [6.026, 8.012, 8.534], [6.023, 4.11, 8.462], [2.007, 4.11, 8.462], [0.002, 0.057, 9.944], [4.016, 0.04, 9.95], [0.003, 7.92, 9.97], [4.016, 7.912, 9.96], [4.015, 4.167, 9.877], [0.001, 4.185, 9.881], [8.031, 10.019, 11.372], [4.018, 9.99, 11.362], [4.018, 2.146, 11.303], [8.031, 2.159, 11.302], [0.004, 6.005, 11.644], [4.018, 5.99, 11.639], [2.019, 8.024, 12.84], [6.02, 8.025, 12.84], [2.019, 3.713, 12.813], [6.02, 3.714, 12.814], [2.027, -0.303, 13.089], [6.014, -0.303, 13.09], [0.006, 1.647, 14.012], [4.02, 1.619, 14.049], [0.008, 9.818, 14.128], [4.021, 9.862, 14.161], [0.007, 7.659, 15.053], [4.02, 7.69, 15.065], [4.02, 3.808, 15.04], [0.007, 3.843, 15.008], [4.021, -0.258, 15.465], [0.007, -0.263, 15.355], [1.994, 1.73, 16.275], [6.048, 1.73, 16.275], [2.018, 5.75, 16.295], [6.024, 5.75, 16.294], [1.997, 9.773, 16.388], [6.045, 9.773, 16.388], [4.021, 7.766, 17.447], [0.008, 7.749, 17.428], [4.021, 0.198, 17.812], [0.008, -0.044, 17.695], [4.021, 3.524, 17.455], [0.007, 3.596, 17.419], [4.021, 9.885, 18.539], [0.008, 9.792, 18.63], [4.021, 5.665, 18.465], [0.007, 5.686, 18.518], [2.055, 7.73, 19.699], [5.988, 7.73, 19.699], [1.995, 11.687, 19.816], [6.048, 11.687, 19.816], [2.012, 3.758, 19.684], [6.03, 3.758, 19.684], [4.021, 1.716, 20.618], [0.008, 1.731, 20.651], [4.022, 5.675, 20.81], [0.008, 5.848, 20.884], [4.022, 9.769, 20.87], [0.008, 9.559, 20.968], [4.021, 3.648, 21.986], [0.008, 3.708, 21.977], [4.021, -0.215, 22.016], [0.008, -0.267, 22.014], [2.01, 1.732, 23.014], [6.033, 1.732, 23.014], [2.047, 5.733, 23.077], [5.997, 5.733, 23.077], [2.023, 9.744, 23.1], [6.02, 9.744, 23.1]]}}, {"contact_face": "(11-21)", "contact_strains_percent": [6.6, -1.3], "area_angstrom2": 64.4, "formula": "Al32As36Si20Y17", "electron_barrier_eV": 0.22, "hole_barrier_eV": 1.78, "interface_energy_J_per_m2": 0.23, "rough_electron_barriers_at_the_semiconductors_upper_and_lower_faces_from_the_field_in_its_middle_eV": [0.3, 0.14], "k_mesh": [4, 4, 1], "largest_force_eV_per_angstrom": 0.111, "relaxation_settled": true, "thickest_mixed_layer_angstrom": 0.0, "contact_atoms": 37, "contact_atoms_over_3.6_angstrom_from_the_semiconductors": 26, "structure_from_the_learned_potential": {"lattice_angstrom": [[8.028, 0.0, 0.0], [0.0, 8.028, 0.0], [0.552, 3.247, 36.771]], "species": ["Si", "Si", "Y", "Y", "Y", "Si", "Si", "Si", "Si", "Y", "Y", "Y", "Y", "As", "As", "As", "As", "Al", "Al", "Al", "Al", "As", "As", "As", "As", "Al", "Al", "Al", "Al", "As", "As", "As", "As", "Al", "Al", "Al", "Al", "As", "As", "As", "As", "Al", "Al", "Al", "Al", "As", "As", "As", "As", "Al", "Al", "Al", "Al", "As", "As", "As", "As", "Al", "Al", "Al", "Al", "As", "As", "As", "As", "Al", "Al", "Al", "Al", "As", "As", "As", "As", "Al", "Al", "Al", "Al", "As", "As", "As", "As", "Y", "Y", "Y", "Y", "Si", "Si", "Si", "Si", "Si", "Y", "Y", "Y", "Si", "Si", "Si", "Si", "Si", "Si", "Y", "Y", "Y", "Si", "Si", "Si"], "cartesian_positions_angstrom": [[6.506, 0.427, -16.067], [1.045, 5.692, -16.027], [6.031, 5.295, -15.884], [3.382, 7.974, -15.867], [0.726, 2.654, -15.683], [2.992, 4.71, -15.116], [5.746, 2.452, -15.048], [0.515, 7.778, -15.032], [4.19, 6.183, -13.718], [6.216, 0.128, -13.113], [6.001, 4.011, -12.528], [2.03, 8.017, -12.537], [2.09, 4.104, -12.423], [0.041, 2.035, -11.655], [4.013, 1.996, -11.609], [8.018, 6.053, -11.594], [4.004, 6.026, -11.266], [6.038, 1.965, -10.03], [2.024, 1.999, -9.977], [6.14, 6.054, -9.905], [1.852, 6.026, -9.866], [6.036, 3.98, -8.592], [1.987, 3.986, -8.54], [6.039, 0.03, -8.535], [1.991, 0.026, -8.528], [4.03, 4.015, -7.124], [4.023, 8.028, -7.098], [8.005, 3.997, -7.092], [8.019, 0.018, -7.068], [4.016, 6.015, -5.712], [4.014, 2.013, -5.712], [8.026, 6.015, -5.707], [8.026, 2.012, -5.68], [6.021, 2.007, -4.257], [6.021, 6.021, -4.257], [2.007, 2.007, -4.257], [2.007, 6.021, -4.257], [6.021, 4.014, -2.838], [6.021, 0.0, -2.838], [2.007, 4.014, -2.838], [2.007, 0.0, -2.838], [0.0, 0.0, -1.419], [0.0, 4.014, -1.419], [4.014, 0.0, -1.419], [4.014, 4.014, -1.419], [0.0, 2.007, 0.0], [0.0, 6.021, 0.0], [4.014, 2.007, 0.0], [4.014, 6.021, 0.0], [2.007, 6.021, 1.419], [2.007, 2.007, 1.419], [6.021, 6.021, 1.419], [6.021, 2.007, 1.419], [2.007, 0.0, 2.838], [2.007, 4.014, 2.838], [6.021, 0.0, 2.838], [6.021, 4.014, 2.838], [4.014, 4.014, 4.257], [4.014, 0.0, 4.257], [8.028, 4.014, 4.257], [8.028, 0.0, 4.257], [4.006, 6.02, 5.676], [4.001, 2.008, 5.686], [8.039, 6.02, 5.717], [8.036, 2.004, 5.715], [6.001, 1.999, 7.073], [5.998, 6.029, 7.069], [2.035, 6.039, 7.113], [2.023, 1.991, 7.12], [5.963, -0.002, 8.512], [5.973, 4.014, 8.511], [2.065, 4.018, 8.563], [2.072, -0.003, 8.592], [8.01, 4.101, 9.819], [7.992, 7.988, 9.831], [4.053, 3.958, 10.032], [4.071, 8.028, 10.078], [8.021, 2.004, 11.313], [7.952, 6.059, 11.381], [4.009, 5.975, 11.684], [4.063, 1.981, 11.687], [1.9, 3.914, 12.435], [1.952, 7.93, 12.638], [6.109, 4.019, 12.645], [5.994, 7.778, 13.211], [7.877, 1.867, 13.819], [0.466, 5.733, 14.113], [3.66, 0.277, 15.082], [6.295, 5.412, 15.163], [1.151, 3.173, 15.222], [3.3, 5.314, 15.654], [6.034, 2.575, 15.979], [0.748, 8.024, 15.962], [5.597, 7.471, 16.183], [0.375, 5.039, 16.534], [3.036, 2.221, 16.268], [6.739, 0.574, 17.978], [2.065, 5.714, 18.29], [3.886, 3.611, 18.024], [0.966, 2.863, 18.479], [3.702, 0.259, 18.449], [6.342, 5.593, 18.444], [5.912, 2.585, 18.886], [0.728, 7.752, 18.88], [4.251, 6.08, 20.399]]}, "structure_relaxed_in_r2scan": {"lattice_angstrom": [[8.028, 0.0, 0.0], [0.0, 8.028, 0.0], [0.452, 3.214, 36.816]], "species": ["Si", "Si", "Y", "Y", "Y", "Si", "Si", "Si", "Si", "Y", "Y", "Y", "Y", "As", "As", "As", "As", "Al", "Al", "Al", "Al", "As", "As", "As", "As", "Al", "Al", "Al", "Al", "As", "As", "As", "As", "Al", "Al", "Al", "Al", "As", "As", "As", "As", "Al", "Al", "Al", "Al", "As", "As", "As", "As", "Al", "Al", "Al", "Al", "As", "As", "As", "As", "Al", "Al", "Al", "Al", "As", "As", "As", "As", "Al", "Al", "Al", "Al", "As", "As", "As", "As", "Al", "Al", "Al", "Al", "As", "As", "As", "As", "Y", "Y", "Y", "Y", "Si", "Si", "Si", "Si", "Si", "Y", "Y", "Y", "Si", "Si", "Si", "Si", "Si", "Si", "Y", "Y", "Y", "Si", "Si", "Si"], "cartesian_positions_angstrom": [[6.513, 0.411, -16.081], [1.049, 5.631, -15.997], [6.081, 5.322, -15.929], [3.427, 7.95, -15.874], [0.788, 2.625, -15.76], [3.075, 4.732, -15.203], [5.766, 2.417, -15.043], [0.53, 7.749, -15.052], [4.184, 6.165, -13.71], [6.249, 0.115, -13.169], [5.999, 3.98, -12.588], [2.043, 8.019, -12.568], [2.101, 4.117, -12.566], [0.049, 2.05, -11.574], [3.988, 2.015, -11.569], [8.022, 6.051, -11.548], [3.97, 6.003, -11.252], [6.028, 1.994, -10.03], [2.013, 2.045, -9.955], [6.112, 6.051, -9.923], [1.857, 5.986, -9.871], [6.029, 4.0, -8.553], [1.975, 3.994, -8.462], [6.027, 0.036, -8.538], [1.982, 0.02, -8.533], [4.028, 4.019, -7.113], [4.008, 8.03, -7.122], [7.994, 3.998, -7.075], [8.019, 0.019, -7.094], [4.016, 6.025, -5.687], [4.016, 2.009, -5.688], [8.021, 6.026, -5.68], [8.021, 2.004, -5.656], [6.021, 2.007, -4.257], [6.021, 6.021, -4.257], [2.007, 2.007, -4.257], [2.007, 6.021, -4.257], [6.021, 4.014, -2.838], [6.021, 0.0, -2.838], [2.007, 4.014, -2.838], [2.007, 0.0, -2.838], [0.0, 0.0, -1.419], [0.0, 4.014, -1.419], [4.014, 0.0, -1.419], [4.014, 4.014, -1.419], [0.0, 2.007, 0.0], [0.0, 6.021, 0.0], [4.014, 2.007, 0.0], [4.014, 6.021, 0.0], [2.007, 6.021, 1.419], [2.007, 2.007, 1.419], [6.021, 6.021, 1.419], [6.021, 2.007, 1.419], [2.007, 0.0, 2.838], [2.007, 4.014, 2.838], [6.021, 0.0, 2.838], [6.021, 4.014, 2.838], [4.014, 4.014, 4.257], [4.014, 0.0, 4.257], [8.028, 4.014, 4.257], [8.028, 0.0, 4.257], [4.014, 6.024, 5.653], [4.004, 2.007, 5.662], [8.037, 6.025, 5.689], [8.033, 2.003, 5.688], [6.003, 2.006, 7.088], [6.003, 6.027, 7.087], [2.037, 6.044, 7.105], [2.021, 1.991, 7.117], [5.96, 0.004, 8.5], [5.997, 4.017, 8.498], [2.074, 4.024, 8.495], [2.066, -0.002, 8.562], [8.054, 4.08, 9.825], [7.992, 7.993, 9.838], [4.038, 3.972, 10.002], [4.063, 8.019, 10.08], [8.03, 2.004, 11.285], [7.975, 6.054, 11.38], [4.019, 5.954, 11.597], [4.063, 2.001, 11.634], [1.904, 3.892, 12.518], [1.956, 7.925, 12.692], [6.169, 4.009, 12.646], [6.047, 7.759, 13.27], [7.922, 1.902, 13.841], [0.489, 5.768, 14.144], [3.702, 0.282, 15.073], [6.291, 5.418, 15.142], [1.187, 3.167, 15.278], [3.263, 5.32, 15.719], [6.014, 2.527, 16.005], [0.78, 8.052, 16.001], [5.622, 7.461, 16.197], [0.35, 5.035, 16.538], [3.06, 2.211, 16.3], [6.723, 0.572, 18.005], [2.012, 5.716, 18.299], [3.88, 3.604, 18.072], [0.925, 2.824, 18.518], [3.708, 0.285, 18.47], [6.334, 5.593, 18.475], [5.877, 2.58, 18.897], [0.702, 7.756, 18.89], [4.185, 6.029, 20.369]]}}], "notes_on_the_results": {"notes": ["in cells 1, 2 and 3 the two interfaces together are rich in the semiconductor's anions, as the search could choose among a face's endings and add atoms; a real contact with fewer to draw on could have another barrier", "in 1 of its 3 cells the two crystals have mixed, so the interface isn't abrupt: the barrier there is that of the mixed layer found, and not of the contact's own crystal and face, and the interface energy includes the heat of that reaction, as far as this thin cell and short search let it go", "the search could add or remove atoms at the chemical potentials given, as if from a reservoir, and the interface energy includes what that gained; had the two crystals been their only source, with pure elements left over, the same cells would give 0.88 J/m², or less if those elements reacted in turn"]}, "run_times": ["structure search with the learned potential PET-MAD, 3 runs (105 to 174 atoms): 416 to 747 s each on 16 vCPUs (AMD EPYC, Intel Xeon).", "r²SCAN relaxation in our DFT code, 3 runs (105 to 174 atoms): 79 to 376 s each on 16 vCPUs (AMD EPYC, Intel Xeon).", "r²SCAN single point in our DFT code (174 atoms): 587 s on 16 vCPUs (AMD EPYC).", "r²SCAN single point in our DFT code, 2 runs (105 to 171 atoms): 99 to 122 s each on 16 vCPUs (AMD EPYC)."]}